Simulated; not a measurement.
{"formula": "Mg6Pb2Ge", "space_group": "Immm", "property": "orbital make-up of the electronic states", "method": {"name": "r²SCAN, with Löwdin's projections of the states", "program": "our DFT code", "known_error": "In our tests on 61 crystals, our DFT code and VASP agreed within 0.05 eV on a centre and 1 point on a share nine times in ten, but another choice of orbitals often changes a share by 10 to 60% of itself, and typically moves a centre by 0.1 eV, or by 0.3 for an early metal's d and 0.7 for a metal's p."}, "notes": ["Our DFT code projects the states on free atoms' orbitals, made orthogonal by Löwdin's method, and our own script averages over energy, so counts and shares are approximate.", "A shell's centre is the mean energy of the middle 80% of its filled states, over all its element's atoms, and its marks are the means around their 10% and 90% points. Its count includes its share of the bonds, so a formally empty shell has one too.", "Energies are from the valence-band top, and states are counted down to −17 eV. A shell may have gaps between its marks, so its centre is a mean and needn't be a level. Weight in a distant band can pull a mark far out, and the centre too.", "The shares of the highest filled and the lowest empty state are means over any states that are degenerate with them. Those within 0.3 eV can differ, since a flatter band nearby can outweigh that state.", "These states are calculated without spin–orbit coupling, which would split Pb 6p, and could mix or swap the make-up of the band edges.", "The remaining notes are on the crystal's structure and ground state.", "Without spin–orbit coupling, the gap in r²SCAN of a compound of Pb, Bi or Po can be far wider than the real one, as it is in PbTe and Bi₂Te₃.", "With spin–orbit coupling a gap in r²SCAN is usually too narrow, so it needn't be nearer the real one than the gap without."], "caution": "Some of these results are doubtful; see the notes after them.", "values": {"filled_shells": {"Pb 6s": {"electrons_per_atom": 1.8, "centre_eV": -9.36, "lower_mark_eV": -10.0, "upper_mark_eV": -6.2}, "Pb 6p": {"electrons_per_atom": 4.7, "centre_eV": -2.43, "lower_mark_eV": -4.4, "upper_mark_eV": -0.9}, "Ge 4s": {"electrons_per_atom": 1.7, "centre_eV": -8.89, "lower_mark_eV": -9.5, "upper_mark_eV": -5.4}, "Ge 4p": {"electrons_per_atom": 4.6, "centre_eV": -2.72, "lower_mark_eV": -4.5, "upper_mark_eV": -1.0}}, "shares_within_0.3_eV_of_the_valence_band_top_percent": {"Pb 6p": 70, "Ge 4p": 24, "the rest": 6}, "shares_within_0.3_eV_of_the_conduction_band_bottom_percent": {"Pb 6p": 1, "Ge 4s": 1, "Pb 6s": 1, "the rest": 97}, "shares_of_the_highest_filled_state_percent": {"Pb 6p": 78, "Ge 4p": 19, "the rest": 3}, "shares_of_the_lowest_empty_state_percent": {"Ge 4s": 2, "Pb 6p": 1, "the rest": 97}}, "structure": {"cell": {"a": 4.722, "b": 6.686, "c": 14.139}, "sites": [["Mg", "4g", 0, 0.2634, 0], ["Mg", "8l", 0, 0.2426, 0.3404], ["Pb", "4i", 0, 0, 0.1662], ["Ge", "2c", 0.5, 0.5, 0]], "relaxed_in": "r²SCAN", "starting_structure": "a calculated one, made by putting other elements into a structure from the Materials Project or the Crystallography Open Database and relaxing it with the learned potential PET-OMat"}, "ground_state": {"method": "r²SCAN", "program": "our DFT code", "energy_above_hull_meV_per_atom": 12, "magnetic_order": "none"}, "notes_on_the_results": {"notes": ["The rest of the states lies in shells that aren't named, such as most elements' outer s, or in no orbital, as between the atoms. At the conduction-band bottom it is so large that the named shells are a poor description. Most metals' empty p shells aren't projected on, so their neighbours' counts and shares take in part of that weight."]}, "run_times": {"this_property": ["Our DFT code, r²SCAN single point with density of states (9 atoms, 7×7×7 k-mesh, 13×13×13 k-mesh for the density of states): 32 s on 16 vCPUs (Intel Xeon)."]}}